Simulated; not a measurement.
{"formula": "V6SnGe", "space_group": "Pm-3", "property": "magnetic ground state among collinear orders", "method": {"name": "r²SCAN", "program": "dft", "known_error": "On metals of V to Ni other than oxides and halides in our tests, it told rightly whether a magnet has a net moment or is an antiferromagnet in 82 of 96, made strong magnets' net moments 14% too large on average, and gave moments to 13 of 22 that have no magnetic order. Its competing phases and elements may have used any of our builds. Put on one zero, their energies agreed within 0.13 meV per atom in nine of ten, but about one magnetic run in fifty ended in another state."}, "notes": ["The moments are spins alone, and a site's is that within a sphere whose radius is about 0.4 of its atom's shortest bond.", "The values with spin–orbit coupling rest on a further run, with no atom moved and the spins started along c. All the others leave it out.", "Moments that are too large can reverse the polarisation's sign, as they do in iron.", "In our tests r²SCAN made most magnetic metals' net moments too large, a few by over half. A weak moment can be several times too large, and even a large one may not be real."], "caution": "Some of these results are doubtful; see the notes after them.", "structure": {"cell": {"a": 4.844}, "sites": [["V", "6f", 0.262, 0, 0.5], ["Sn", "1a", 0, 0, 0], ["Ge", "1b", 0.5, 0.5, 0.5]], "relaxed_in": "r²SCAN", "starting_structure": "a calculated one from the Open Quantum Materials Database"}, "values": {"magnetic_order": "ferrimagnetic", "kind_of_order_is_decided_in_this_method": true, "net_moment_μB_per_formula_unit": 0.85, "magnetisation_T": 0.087, "site_moments_μB": {"V": {"from": -0.6, "to": 0.75}}, "spin_polarisation_at_fermi_level_percent": -26, "with_spin_orbit": {"sizes_of_spin_moments_μB": {"V": {"from": 0.12, "to": 0.72}}, "net_spin_moment_μB_per_formula_unit": 0.95}, "without_it_on_the_same_k_points": {"sizes_of_spin_moments_μB": {"V": {"from": 0.12, "to": 0.73}}, "net_spin_moment_μB_per_formula_unit": 0.95}, "list_of_orders": [{"order": "the ground state's order (spins opposed in all of the V–V pairs at 2.30 Å)", "energy_meV_per_magnetic_atom": -0.7}, {"order": "parallel spins (0.1 μB on V)", "energy_meV_per_magnetic_atom": 0}, {"order": "no moments", "energy_meV_per_magnetic_atom": 7.1}]}, "ground_state": {"method": "r²SCAN", "program": "dft", "energy_above_hull_meV_per_atom": 40}, "notes_on_the_results": {"notes": ["By their coarse meshes of k-points, the list's energies can be several meV off.", "The polarisation is averaged over about 0.1 eV, and is negative since it favours the minority spin.", "Spins are opposed in all of the V–V pairs at 2.31 Å and in all at 2.54 Å. DFT often gives a metal weak moments that the real one lacks, so this one's may not be real.", "This is the lowest state found from 11 collinear starts. The list's distances and energies, per magnetic atom, are from rougher runs with fewer k-points, on the structure relaxed from parallel spins. With the two compared states relaxed and with the full k-points, this state lies 5.3 meV per magnetic atom below parallel spins. The atoms that count as magnetic here are 1/3 of the V.", "In its magnetic order, a distortion strains the crystal by up to 0.3% and shifts atoms by up to 0.02 Å, which is averaged out in the structure that is given."]}}